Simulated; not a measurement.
{"film": "amorphous Na₂Si₂O₅", "gas": "NH₃", "bond": "Na–O", "reaction": "Na–O + NH₃ → Na–NH₂ + H–O", "method": "Plane-wave PAW DFT in VASP 6.6.1, at Γ, in fixed periodic cells with one molecule and no spin. The learned potential PET-MAD, with D3(BJ), proposed paths from each bond's roomiest sides, chose the bonds that DFT repeats, and chose the optimiser's steps. r²SCAN+rVV10 converged every minimum and saddle on its own forces at 400 eV, and relaxed down both sides of each saddle. Vibrations, and the energies that an outcome or a doubt quotes, are also at those settings. The other energies are single points at those structures, at 600 eV and with harder PAW datasets for most non-metals, in r²SCAN+rVV10, r²SCAN, rev-vdW-DF2 and PBE0-D3(BJ), of which the last three may prefer other structures. The top and the products were also tried as a triplet and with opposed spins, in r²SCAN+rVV10.", "cells": "The film is modelled by 6 periodic cells, with no surface, which were chosen from 8 for a low energy, a wide gap and few dangling bonds. First the learned potential PET-MAD-S 1.6 quenched them from the melt at a median of about 70 K/ps, with springs to keep hot anions from pairing. r²SCAN, in an earlier build of our DFT code, then aged each by keeping whichever of over 100 local disturbances lowered it, and r²SCAN+rVV10 relaxed it to zero stress. This record uses 3 of them, with their atoms relaxed again in VASP.", "atoms_in_a_cell": {"Na": 24, "O": 60, "Si": 24}, "check_against_measurements": "These reactions missed our check against the literature, which is thin, and covers only H₂O and H₂ at Si–O, Ge–O, Si–Si and Si–N. With zero-point energies, r²SCAN+rVV10's lowest energies of reaction were 0.5 to 1.6 eV under four measured enthalpies, in silica, a sodium silicate and amorphous silicon, with one sign right. That mean error of 1.1 eV, or 530% of their size, misses both our first mark of 35% and the looser 0.3 eV that replaced it. Looking afterwards, we found each measured value between our lowest and typical ones, so these quickly made cells' most strained bonds are probably weaker than those that such measurements see. Only two of three measured orders were right, as H₂ came out harder to free from silicon than from its nitride. Two barriers met their mark of 25% on average, which says little: H₂'s release from silicon was 36% too high, and SiO₂'s typical barrier for H₂O matched a value that a model only extrapolates from the growth of cracks.", "known_errors": "In 14 such reactions of small molecules, all four functionals put the top too low against CCSD(T), by 0.16 to 0.23 eV on average (12 to 18%). So their agreement doesn't bound the error, and a rate may be 10³ to 10⁴ times too high at 25 °C, though tunnelling would raise the true one. Their energies of reaction were 0.03 to 0.05 eV off (4 to 8%). At 26 bonds in films, none of them a sulphide or selenide, our second DFT code agreed in r²SCAN+rVV10 to about 0.01 eV (1 to 2%). So did a 2×2×2 mesh, but for In₂O₃ and silicon's Si–Si, where it was 0.05 to 0.08 eV higher (3 to 13%). The search can miss the molecule's lowest pose near a bond, which leaves a barrier too low. The rest is by the learned potential. In a cell twice as wide, tops moved by 0.05 eV on average (3%) and products by 0.08 eV (13%), mostly down. The choice of random bonds leaves a typical value unsure by about 0.2 eV (11% of a top, and 27% of an energy of reaction), and a lowest value depends on these cells' few most strained bonds. The search is less sure in a film with a metal. In three of six such cases, twice the effort found a top or products 0.3 to 0.4 eV lower (about half the lowest values' mean size). It moved medians by up to 0.4 eV (45% of their mean size) for H₂O, and by up to 1.9 eV (160%) for HBr in Al₂O₃, so a large molecule's typical values in a dense film mean little.", "definitions": "The molecule H–Y splits across one of the film's bonds M–X, to give M–Y and X–H. Here M is Na, X is O, and Y is the molecule's N. At a metal, Y usually ends among several cations, of which M is only one and needn't be the nearest, so a film's different bonds can give much the same products. Energies over the free gas include the strain of making room in a cell of fixed volume, which a surface would spare, and which can outweigh the bonds' own energies in a dense film or for a large molecule. The molecule reacts alone, inside the film. A second molecule, a surface, a charge or a radical can lower the barrier greatly. Other reactions, as where H goes to an atom that isn't bonded to M, weren't searched, and may be easier or end lower. These products too may lie lower once they have moved further apart. The top is the path's highest saddle, and the barrier counts from the lowest minimum found before it, which is usually the intact molecule near the bond or bound to M. Its way through the film to that minimum isn't included, and may be the slower step. The potential also proposed other forms of the molecule and of the products near the path's two ends, and the ways between those and the path weren't followed. The energy of reaction is that of the products' lowest form found. Where the film relaxed lower once the gas was taken away, energies count from that. Rates are for one bond, by harmonic transition-state theory, with no tunnelling or back reaction. Only the molecule, M, X and X's own H vibrate, none more softly than 60 cm⁻¹. A prefactor goes with the barrier as given, and so holds the zero-point term. The rate at 1 bar is the rate once there times the chance that a molecule is there, in equilibrium with an ideal gas, and free energies have each gas at 1 bar. The film needn't last at these temperatures.", "search": "The cells have 286 such bonds. The potential searched 24 at random, and 24 more whose tops or products were their cell's lowest in a quicker look at the rest. At the random ones it found a saddle at 15, products that didn't last at 7, no path at 1 and the molecule splitting at another bond first at 1. Those counts aren't DFT's. At each bond with a barrier the potential then tried eight more poses of the intact molecule, and any in which the film had moved far or settled was passed over. DFT relaxed the lowest if it looked likely to add at least 0.08 eV and a tenth to the barrier, beyond any lasting change of the film at the path's start. ", "summary_eV": {"the lowest top over the free gas": {"r²SCAN+rVV10": 0.32, "r²SCAN": 0.57, "rev-vdW-DF2": 0.57, "PBE0-D3(BJ)": 0.39, "note": "With the gas taken from the path's start, the film relaxes to a form 0.51 eV over its first, so energies over the bare film may be too high by as much, and the barrier off by as much."}, "the barrier at the bond with the lowest top": {"r²SCAN+rVV10": 0.98, "r²SCAN": 0.99, "rev-vdW-DF2": 1.06, "PBE0-D3(BJ)": 1.03, "note": "With the gas taken from the path's start, the film relaxes to a form 0.51 eV over its first, so energies over the bare film may be too high by as much, and the barrier off by as much."}, "the lowest energy of reaction": {"r²SCAN+rVV10": 0.14, "r²SCAN": 0.38, "rev-vdW-DF2": 0.37, "PBE0-D3(BJ)": 0.17, "note": "With the gas taken from the path's start, the film relaxes to a form 0.20 eV over its first, so energies over the bare film may be too high by as much, and the barrier off by as much."}, "a typical top over the free gas": {"r²SCAN+rVV10": 1.7, "r²SCAN": 1.96, "rev-vdW-DF2": 1.95, "PBE0-D3(BJ)": 1.73, "note": "It's over 3 bonds. The potential found a path of this reaction's own at only 15 of 24 random bonds. M and X stay bonded at 2 of them. A doubt at one of them: With the gas taken from the path's start, the film relaxes to a form 0.67 eV over its first, so energies over the bare film may be too high by as much, and the barrier off by as much. The path's own end is only 0.18 eV under its top, so the way on to the products' lowest form may pass higher. A doubt at one of them: With the gas taken from the path's start, the film relaxes to a form 0.67 eV over its first, so energies over the bare film may be too high by as much, and the barrier off by as much."}, "a typical barrier": {"note": "None is given at a metal, where it would mostly measure dragging a bound molecule from another cation to a crowded bond."}, "a typical energy of reaction": {"r²SCAN+rVV10": 1.46, "r²SCAN": 1.71, "rev-vdW-DF2": 1.76, "PBE0-D3(BJ)": 1.48, "note": "It's over 3 bonds. The potential found a path of this reaction's own at only 15 of 24 random bonds. M and X stay bonded at 2 of them. A doubt at one of them: With the gas taken from the path's start, the film relaxes to a form 0.67 eV over its first, so energies over the bare film may be too high by as much, and the barrier off by as much. A doubt at one of them: With the gas taken from the path's start, the film relaxes to a form 0.67 eV over its first, so energies over the bare film may be too high by as much, and the barrier off by as much."}}, "methods_agree_on": {"the sign of the lowest energy of reaction": true, "the sign of a typical energy of reaction": true, "the order of the bonds' tops": true, "the order of their energies of reaction": true}, "bonds": [{"cell": 1, "atoms_M_and_X": [6, 61], "chosen_for": "being typical", "outcome": "The path has one saddle. The products' lowest form is 0.23 eV under the path's own end. M and X stay bonded in the products.", "over_the_free_gas_and_the_bare_film_eV": {"before the top": {"r²SCAN+rVV10": 0.06, "r²SCAN": 0.31, "rev-vdW-DF2": 0.34, "PBE0-D3(BJ)": 0.07}, "top": {"r²SCAN+rVV10": 1.65, "r²SCAN": 1.91, "rev-vdW-DF2": 1.9, "PBE0-D3(BJ)": 1.68}, "products": {"r²SCAN+rVV10": 1.25, "r²SCAN": 1.5, "rev-vdW-DF2": 1.68, "PBE0-D3(BJ)": 1.28}}, "barrier_eV": {"r²SCAN+rVV10": 1.59, "r²SCAN": 1.6, "rev-vdW-DF2": 1.56, "PBE0-D3(BJ)": 1.61}, "r²SCAN+rVV10": {"zero-point_energies_to_add_eV": {"before the top": 0.13, "top": 0.04, "products": 0.01}, "top's_imaginary_wavenumber_with_the_rest_of_the_film_held_per_cm": 216, "bare_film": {"M's_neighbours_Å": "O 2.24, O 2.32, O 2.40, O 2.50, O 2.51", "X's_neighbours_Å": "Si 1.57, Na 2.24, Na 2.28, Na 2.34", "angles_at_X_from_M_degrees": [86, 116, 120], "distances_Å": {"M–X": 2.24}, "Bader_charges": {"M": 0.88, "X": -1.61}, "gap_at_Γ_eV": {"r²SCAN+rVV10": 4.21, "PBE0-D3(BJ)": 6.2}}, "before the top": {"distances_Å": {"M–X": 2.3, "M–Y": 2.54, "Y–H": 1.03, "X–H": 1.83}, "Bader_charges": {"M": 0.87, "X": -1.6, "Y": -1.36, "H": 0.45}, "Y's_neighbours_Å": "H 1.03, H 1.03, H 1.03, Na 2.53, Na 2.54, Na 2.56", "other_bonds_changed": {"made": {"Na–O": 7, "Na(M)–O": 1, "Na–N(Y)": 2}, "parted": {"Na(M)–O": 1, "Na–O": 5}}, "gap_at_Γ_eV": {"r²SCAN+rVV10": 4.03, "PBE0-D3(BJ)": 5.99}}, "top": {"distances_Å": {"M–X": 3.0, "M–Y": 2.2, "Y–H": 2.37, "X–H": 0.98}, "Bader_charges": {"M": 0.85, "X": -1.52, "Y": -1.47, "H": 0.66}, "other_bonds_changed": {"made": {"Na–O": 9, "Na(M)–O": 1, "Na–N(Y)": 2}, "parted": {"Na(M)–O": 1, "Na–O": 4, "Na–O(X)": 1}}, "gap_at_Γ_eV": {"r²SCAN+rVV10": 3.05, "PBE0-D3(BJ)": 4.86}}, "products": {"distances_Å": {"M–X": 2.43, "M–Y": 2.26, "Y–H": 3.92, "X–H": 1.11}, "Bader_charges": {"M": 0.87, "X": -1.55, "Y": -1.47, "H": 0.64}, "Y's_neighbours_Å": "H 1.02, H 1.03, Na 2.26, Na 2.30, Na 2.31, Na 2.42", "other_bonds_changed": {"made": {"Na–O": 8, "Na–N(Y)": 3}, "parted": {"Na(M)–O": 1, "Na–O": 5, "Na–O(X)": 1}}, "gap_at_Γ_eV": {"r²SCAN+rVV10": 3.02, "PBE0-D3(BJ)": 4.85}}, "atoms_about_M_at_the_top_Å": "Na(M) 0.00 0.00 0.00; H(H) -0.22 -2.16 -0.37; N(Y) 0.12 -0.59 -2.12; O -1.76 -1.23 0.62; O 2.01 -0.10 1.09; O -0.66 2.26 -0.44; O 0.15 1.46 1.96; H -0.89 -0.49 -2.30; Si -0.84 2.43 1.10; Si 1.82 1.47 1.70; O(X) 0.28 -2.98 -0.22; H 0.49 -0.83 -3.04; Na 2.27 0.40 -2.47; O 2.73 -1.94 -0.66; Na -0.78 1.85 -2.85; Si -2.61 -2.33 -0.14; O -2.71 -1.80 -1.79; Si 1.73 -3.16 -0.92; Na -0.90 -2.77 -2.95; O 1.62 -3.37 -2.53; O -2.37 -3.88 0.01; Na -0.63 -4.51 1.23; O 2.24 -4.56 -0.33", "rates": {"25 °C": {"log10_prefactor_per_s": 14.3, "log10_rate_once_there_per_s": -12.5, "log10_rate_at_1_bar_per_s": -23.5, "its_range_over_the_methods": [-28.0, -23.5], "free_energy_of_reaction_eV": 1.72}, "400 °C": {"log10_prefactor_per_s": 13.8, "log10_rate_once_there_per_s": 1.9, "log10_rate_at_1_bar_per_s": -7.6, "its_range_over_the_methods": [-9.6, -7.6], "free_energy_of_reaction_eV": 2.34}, "900 °C": {"log10_prefactor_per_s": 13.7, "log10_rate_once_there_per_s": 6.8, "log10_rate_at_1_bar_per_s": -2.0, "its_range_over_the_methods": [-3.1, -2.0], "free_energy_of_reaction_eV": 3.12}}}, "doubts": ["Some of these results are doubtful; see the notes after them."], "notes_on_the_results": {"doubts": ["With the gas taken from the path's start, the film relaxes to a form 0.67 eV over its first, so energies over the bare film may be too high by as much, and the barrier off by as much.", "The path's own end is only 0.18 eV under its top, so the way on to the products' lowest form may pass higher."]}}, {"cell": 1, "atoms_M_and_X": [24, 61], "chosen_for": "being typical", "outcome": "The path has one saddle. The molecule rests on another atom than M, and the barrier includes its move from there, where it may split more easily.", "over_the_free_gas_and_the_bare_film_eV": {"before the top": {"r²SCAN+rVV10": 0.06, "r²SCAN": 0.31, "rev-vdW-DF2": 0.34, "PBE0-D3(BJ)": 0.08}, "top": {"r²SCAN+rVV10": 1.65, "r²SCAN": 1.91, "rev-vdW-DF2": 1.9, "PBE0-D3(BJ)": 1.68}, "products": {"r²SCAN+rVV10": 1.49, "r²SCAN": 1.75, "rev-vdW-DF2": 1.71, "PBE0-D3(BJ)": 1.51}}, "barrier_eV": {"r²SCAN+rVV10": 1.58, "r²SCAN": 1.6, "rev-vdW-DF2": 1.55, "PBE0-D3(BJ)": 1.6}, "r²SCAN+rVV10": {"zero-point_energies_to_add_eV": {"before the top": 0.12, "top": 0.03, "products": 0.01}, "top's_imaginary_wavenumber_with_the_rest_of_the_film_held_per_cm": 205, "bare_film": {"M's_neighbours_Å": "O 2.26, O 2.28, O 2.36, O 2.44, O 2.61", "X's_neighbours_Å": "Si 1.57, Na 2.24, Na 2.28, Na 2.34", "angles_at_X_from_M_degrees": [86, 99, 134], "distances_Å": {"M–X": 2.28}, "Bader_charges": {"M": 0.89, "X": -1.61}, "gap_at_Γ_eV": {"r²SCAN+rVV10": 4.21, "PBE0-D3(BJ)": 6.2}}, "before the top": {"distances_Å": {"M–X": 2.34, "M–Y": 3.42, "Y–H": 1.03, "X–H": 1.83}, "Bader_charges": {"M": 0.89, "X": -1.6, "Y": -1.35, "H": 0.44}, "Y's_neighbours_Å": "H 1.03, H 1.03, H 1.03, Na 2.53, Na 2.54, Na 2.57", "other_bonds_changed": {"made": {"Na–O": 6, "Na–N(Y)": 3, "Na(M)–O": 2}, "parted": {"Na–O": 4, "Na(M)–O": 2}}, "gap_at_Γ_eV": {"r²SCAN+rVV10": 4.02, "PBE0-D3(BJ)": 5.98}}, "top": {"distances_Å": {"M–X": 3.01, "M–Y": 2.54, "Y–H": 2.35, "X–H": 0.98}, "Bader_charges": {"M": 0.9, "X": -1.52, "Y": -1.47, "H": 0.66}, "other_bonds_changed": {"made": {"Na–O": 10, "Na–N(Y)": 2}, "parted": {"Na–O(X)": 1, "Na–O": 5, "Na(M)–O": 1}}, "gap_at_Γ_eV": {"r²SCAN+rVV10": 3.07, "PBE0-D3(BJ)": 4.88}}, "products": {"distances_Å": {"M–X": 3.0, "M–Y": 2.47, "Y–H": 3.28, "X–H": 1.06}, "Bader_charges": {"M": 0.89, "X": -1.57, "Y": -1.47, "H": 0.67}, "Y's_neighbours_Å": "H 1.02, H 1.03, Na 2.18, Na 2.33, Na 2.47, Na 2.52", "other_bonds_changed": {"made": {"Na–O": 11, "Na–N(Y)": 3}, "parted": {"Na–O": 5, "Na(M)–O": 1}}, "gap_at_Γ_eV": {"r²SCAN+rVV10": 2.85, "PBE0-D3(BJ)": 4.68}}, "atoms_about_M_at_the_top_Å": "Na(M) 0.00 0.00 0.00; O -1.81 0.99 1.14; O -0.33 1.04 -2.10; H 0.04 2.29 0.62; H 1.42 1.92 -0.09; N(Y) 1.04 2.16 0.82; O 2.52 -0.59 0.42; H(H) 0.70 0.62 2.57; O -2.33 -1.84 -0.15; O(X) 1.21 -0.19 2.75; Si -1.70 0.45 2.79; Si 2.64 -0.38 2.03; O -1.44 -1.10 2.93; O -0.85 1.56 3.56; Na 0.92 2.77 2.94; O 3.65 0.84 2.28; O 3.16 -1.78 2.62; Na 0.28 -1.75 4.16; Na 3.18 3.19 0.48; Na 0.14 4.63 0.09", "rates": {"25 °C": {"log10_prefactor_per_s": 14.2, "log10_rate_once_there_per_s": -12.6, "log10_rate_at_1_bar_per_s": -23.1, "its_range_over_the_methods": [-27.6, -23.1], "free_energy_of_reaction_eV": 1.94}, "400 °C": {"log10_prefactor_per_s": 13.6, "log10_rate_once_there_per_s": 1.7, "log10_rate_at_1_bar_per_s": -7.3, "its_range_over_the_methods": [-9.2, -7.3], "free_energy_of_reaction_eV": 2.54}, "900 °C": {"log10_prefactor_per_s": 13.5, "log10_rate_once_there_per_s": 6.7, "log10_rate_at_1_bar_per_s": -1.6, "its_range_over_the_methods": [-2.8, -1.6], "free_energy_of_reaction_eV": 3.27}}}, "doubts": ["Some of these results are doubtful; see the notes after them."], "notes_on_the_results": {"doubts": ["With the gas taken from the path's start, the film relaxes to a form 0.67 eV over its first, so energies over the bare film may be too high by as much, and the barrier off by as much."]}}, {"cell": 2, "atoms_M_and_X": [9, 53], "chosen_for": "being typical", "outcome": "The path has one saddle. The barrier counts from another minimum of the molecule's, which lies 0.23 eV under the path's start. The molecule rests on another atom than M, and the barrier includes its move from there, where it may split more easily. M and X stay bonded in the products.", "over_the_free_gas_and_the_bare_film_eV": {"before the top": {"r²SCAN+rVV10": -0.58, "r²SCAN": -0.34, "rev-vdW-DF2": -0.34, "PBE0-D3(BJ)": -0.54}, "top": {"r²SCAN+rVV10": 1.79, "r²SCAN": 2.04, "rev-vdW-DF2": 2.06, "PBE0-D3(BJ)": 1.83}, "products": {"r²SCAN+rVV10": 1.63, "r²SCAN": 1.87, "rev-vdW-DF2": 1.89, "PBE0-D3(BJ)": 1.65}}, "barrier_eV": {"r²SCAN+rVV10": 2.37, "r²SCAN": 2.38, "rev-vdW-DF2": 2.39, "PBE0-D3(BJ)": 2.37}, "r²SCAN+rVV10": {"zero-point_energies_to_add_eV": {"before the top": 0.11, "top": 0.04, "products": 0.07}, "top's_imaginary_wavenumber_with_the_rest_of_the_film_held_per_cm": 269, "bare_film": {"M's_neighbours_Å": "O 2.33, O 2.36, O 2.40, O 2.47, O 2.51", "X's_neighbours_Å": "Si 1.57, Na 2.29, Na 2.33, Na 2.33", "angles_at_X_from_M_degrees": [94, 101, 113], "distances_Å": {"M–X": 2.33}, "Bader_charges": {"M": 0.88, "X": -1.6}, "gap_at_Γ_eV": {"r²SCAN+rVV10": 4.05, "PBE0-D3(BJ)": 6.0}}, "before the top": {"distances_Å": {"M–X": 2.33, "M–Y": 4.03, "Y–H": 1.03, "X–H": 6.13}, "Bader_charges": {"M": 0.88, "X": -1.61, "Y": -1.35, "H": 0.44}, "Y's_neighbours_Å": "H 1.02, H 1.03, H 1.03, Na 2.43, Na 2.58, Na 2.62", "other_bonds_changed": {"made": {"Na–N(Y)": 3}}, "gap_at_Γ_eV": {"r²SCAN+rVV10": 4.1, "PBE0-D3(BJ)": 6.06}}, "top": {"distances_Å": {"M–X": 2.55, "M–Y": 2.25, "Y–H": 2.57, "X–H": 0.98}, "Bader_charges": {"M": 0.85, "X": -1.49, "Y": -1.39, "H": 0.64}, "other_bonds_changed": {"made": {"Na–O": 9, "Na–N(Y)": 2}, "parted": {"Na–O(X)": 1, "Na–O": 8, "Na(M)–O": 1}}, "gap_at_Γ_eV": {"r²SCAN+rVV10": 2.55, "PBE0-D3(BJ)": 4.35}}, "products": {"distances_Å": {"M–X": 2.48, "M–Y": 2.27, "Y–H": 4.16, "X–H": 0.98}, "Bader_charges": {"M": 0.86, "X": -1.48, "Y": -1.4, "H": 0.64}, "Y's_neighbours_Å": "H 1.02, H 1.02, Na 2.27, Na 2.29, Na 2.30", "other_bonds_changed": {"made": {"Na–O": 8, "Na–N(Y)": 2}, "parted": {"Na–O(X)": 1, "Na–O": 8, "Na(M)–O": 1}}, "gap_at_Γ_eV": {"r²SCAN+rVV10": 2.16, "PBE0-D3(BJ)": 3.99}}, "atoms_about_M_at_the_top_Å": "Na(M) 0.00 0.00 0.00; O 1.23 0.51 -1.74; N(Y) -2.25 0.04 -0.06; H(H) -0.84 2.10 0.58; O 0.27 -2.27 -0.52; O 0.12 -0.04 2.34; O(X) -0.21 2.54 -0.02; H -2.40 0.68 -0.84; H -2.64 0.50 0.76; Na 2.28 -1.37 -1.09; Si 0.27 0.03 -2.91; O -1.30 -0.08 -2.78; Na -2.24 -1.73 -1.74; Na 2.02 2.47 -1.10; Si -0.86 3.47 -1.20; O -2.52 -0.04 2.91; O -0.02 3.13 -2.52; O -2.48 3.25 -1.34; Na -4.34 -0.93 0.27; O -2.72 3.53 1.33; O -4.40 2.03 0.03; O -0.68 5.03 -0.81; O -0.45 4.80 1.83", "rates": {"25 °C": {"log10_prefactor_per_s": 13.7, "log10_rate_once_there_per_s": -26.4, "log10_rate_at_1_bar_per_s": -26.6, "its_range_over_the_methods": [-30.6, -26.6], "free_energy_of_reaction_eV": 2.17}, "400 °C": {"log10_prefactor_per_s": 13.2, "log10_rate_once_there_per_s": -4.6, "log10_rate_at_1_bar_per_s": -8.9, "its_range_over_the_methods": [-10.9, -8.9], "free_energy_of_reaction_eV": 2.78}, "900 °C": {"log10_prefactor_per_s": 13.1, "log10_rate_once_there_per_s": 2.9, "log10_rate_at_1_bar_per_s": -2.8, "its_range_over_the_methods": [-4.0, -2.8], "free_energy_of_reaction_eV": 3.55}}}}, {"cell": 3, "atoms_M_and_X": [2, 77], "chosen_for": "a low top and low products", "outcome": "The path has one saddle.", "over_the_free_gas_and_the_bare_film_eV": {"before the top": {"r²SCAN+rVV10": -0.65, "r²SCAN": -0.42, "rev-vdW-DF2": -0.5, "PBE0-D3(BJ)": -0.64}, "top": {"r²SCAN+rVV10": 0.32, "r²SCAN": 0.57, "rev-vdW-DF2": 0.57, "PBE0-D3(BJ)": 0.39}, "products": {"r²SCAN+rVV10": 0.24, "r²SCAN": 0.49, "rev-vdW-DF2": 0.46, "PBE0-D3(BJ)": 0.29}}, "barrier_eV": {"r²SCAN+rVV10": 0.98, "r²SCAN": 0.99, "rev-vdW-DF2": 1.06, "PBE0-D3(BJ)": 1.03}, "r²SCAN+rVV10": {"zero-point_energies_to_add_eV": {"before the top": 0.09, "top": 0.01, "products": 0.05}, "top's_imaginary_wavenumber_with_the_rest_of_the_film_held_per_cm": 210, "bare_film": {"M's_neighbours_Å": "O 2.20, O 2.30, O 2.33", "X's_neighbours_Å": "Si 1.58, Na 2.16, Na 2.20", "angles_at_X_from_M_degrees": [87, 145], "distances_Å": {"M–X": 2.2}, "Bader_charges": {"M": 0.89, "X": -1.62}, "gap_at_Γ_eV": {"r²SCAN+rVV10": 3.9, "PBE0-D3(BJ)": 5.85}}, "before the top": {"distances_Å": {"M–X": 5.27, "M–Y": 2.82, "Y–H": 1.04, "X–H": 1.86}, "Bader_charges": {"M": 0.89, "X": -1.59, "Y": -1.37, "H": 0.49}, "Y's_neighbours_Å": "H 1.02, H 1.03, H 1.04, Na 2.40, Na 2.82", "other_bonds_changed": {"made": {"Na(M)–O": 1, "Na–N(Y)": 1, "Na–O": 3}, "parted": {"Na(M)–O": 1, "Na–O": 4}}, "gap_at_Γ_eV": {"r²SCAN+rVV10": 3.94, "PBE0-D3(BJ)": 5.87}}, "top": {"distances_Å": {"M–X": 4.46, "M–Y": 2.38, "Y–H": 3.56, "X–H": 0.97}, "Bader_charges": {"M": 0.87, "X": -1.47, "Y": -1.48, "H": 0.64}, "other_bonds_changed": {"made": {"Na(M)–O": 1, "Na–N(Y)": 3, "Na–O": 2}, "parted": {"Na(M)–O": 1, "Na–O": 3}}, "gap_at_Γ_eV": {"r²SCAN+rVV10": 2.79, "PBE0-D3(BJ)": 4.6}}, "products": {"distances_Å": {"M–X": 4.7, "M–Y": 2.38, "Y–H": 4.33, "X–H": 0.98}, "Bader_charges": {"M": 0.87, "X": -1.49, "Y": -1.48, "H": 0.65}, "Y's_neighbours_Å": "H 1.02, H 1.03, Na 2.38, Na 2.39, Na 2.49, Na 2.55", "other_bonds_changed": {"made": {"Na(M)–O": 1, "Na–N(Y)": 3, "Na–O": 2}, "parted": {"Na(M)–O": 1, "Na–O": 4}}, "gap_at_Γ_eV": {"r²SCAN+rVV10": 2.76, "PBE0-D3(BJ)": 4.58}}, "atoms_about_M_at_the_top_Å": "Na(M) 0.00 0.00 0.00; H -1.27 0.49 -1.80; O -0.63 2.23 -0.23; O 0.70 -1.80 1.33; N(Y) -1.08 -0.48 -2.07; H -1.93 -0.93 -1.73; Na 1.33 -0.62 -2.72; Na -0.50 -2.94 -2.11; O -3.06 -1.89 0.65; Na -3.98 0.07 1.22; Na -1.41 0.82 -4.05; O(X) -4.35 0.37 -0.91; O -3.26 -2.78 -1.88; Si -3.58 -3.04 -0.27; H(H) -4.54 -0.52 -1.23; O -4.37 3.00 -1.29; Si -4.97 1.63 -1.75; O -4.51 1.38 -3.34; O -4.23 -1.21 -3.76; Si -4.22 -2.73 -3.21; O -6.60 1.49 -1.78; O -6.84 -1.59 -1.09", "rates": {"25 °C": {"log10_prefactor_per_s": 14.1, "log10_rate_once_there_per_s": -2.4, "log10_rate_at_1_bar_per_s": -2.4, "its_range_over_the_methods": [-4.3, -2.4], "free_energy_of_reaction_eV": 0.72}, "400 °C": {"log10_prefactor_per_s": 13.7, "log10_rate_once_there_per_s": 6.4, "log10_rate_at_1_bar_per_s": 3.2, "its_range_over_the_methods": [1.3, 3.2], "free_energy_of_reaction_eV": 1.27}, "900 °C": {"log10_prefactor_per_s": 13.6, "log10_rate_once_there_per_s": 9.4, "log10_rate_at_1_bar_per_s": 4.6, "its_range_over_the_methods": [3.5, 4.6], "free_energy_of_reaction_eV": 1.96}}}, "doubts": ["Some of these results are doubtful; see the notes after them."], "notes_on_the_results": {"doubts": ["With the gas taken from the path's start, the film relaxes to a form 0.51 eV over its first, so energies over the bare film may be too high by as much, and the barrier off by as much."]}}, {"cell": 3, "atoms_M_and_X": [6, 73], "chosen_for": "a low top", "outcome": "The path has one saddle. With the rest of the film held, the reacting atoms have no unstable vibration at the top, so their softest stands in for it, and any rate is rougher. The products' lowest form is 0.20 eV under the path's own end.", "over_the_free_gas_and_the_bare_film_eV": {"before the top": {"r²SCAN+rVV10": -0.86, "r²SCAN": -0.62, "rev-vdW-DF2": -0.66, "PBE0-D3(BJ)": -0.84}, "top": {"r²SCAN+rVV10": 0.34, "r²SCAN": 0.59, "rev-vdW-DF2": 0.56, "PBE0-D3(BJ)": 0.38}, "products": {"r²SCAN+rVV10": 0.14, "r²SCAN": 0.38, "rev-vdW-DF2": 0.37, "PBE0-D3(BJ)": 0.17}}, "barrier_eV": {"r²SCAN+rVV10": 1.2, "r²SCAN": 1.21, "rev-vdW-DF2": 1.22, "PBE0-D3(BJ)": 1.22}, "r²SCAN+rVV10": {"zero-point_energies_to_add_eV": {"before the top": 0.12, "top": 0.04, "products": 0.06}, "bare_film": {"M's_neighbours_Å": "O 2.27, O 2.29, O 2.56, O 2.60", "X's_neighbours_Å": "Si 1.60, Na 2.27, Na 2.29, Na 2.48", "angles_at_X_from_M_degrees": [88, 120, 139], "distances_Å": {"M–X": 2.27}, "Bader_charges": {"M": 0.89, "X": -1.63}, "gap_at_Γ_eV": {"r²SCAN+rVV10": 3.9, "PBE0-D3(BJ)": 5.85}}, "before the top": {"distances_Å": {"M–X": 3.62, "M–Y": 2.42, "Y–H": 1.04, "X–H": 1.79}, "Bader_charges": {"M": 0.88, "X": -1.6, "Y": -1.4, "H": 0.49}, "Y's_neighbours_Å": "H 1.02, H 1.03, H 1.04, Na 2.42, Na 2.46, Na 2.87, Na 2.90", "other_bonds_changed": {"made": {"Na–N(Y)": 1, "Na(M)–O": 2}, "parted": {"Na(M)–O": 2}}, "gap_at_Γ_eV": {"r²SCAN+rVV10": 4.2, "PBE0-D3(BJ)": 6.17}}, "top": {"distances_Å": {"M–X": 3.78, "M–Y": 2.38, "Y–H": 2.8, "X–H": 0.97}, "Bader_charges": {"M": 0.87, "X": -1.49, "Y": -1.47, "H": 0.65}, "other_bonds_changed": {"made": {"Na–N(Y)": 3, "Na(M)–O": 2}, "parted": {"Na–O": 1, "Na(M)–O": 2}}, "gap_at_Γ_eV": {"r²SCAN+rVV10": 3.14, "PBE0-D3(BJ)": 4.96}}, "products": {"distances_Å": {"M–X": 4.0, "M–Y": 2.44, "Y–H": 3.05, "X–H": 0.97}, "Bader_charges": {"M": 0.86, "X": -1.5, "Y": -1.5, "H": 0.66}, "Y's_neighbours_Å": "H 1.02, H 1.02, Na 2.35, Na 2.39, Na 2.44, Na 2.49", "other_bonds_changed": {"made": {"Na–O": 2, "Na–N(Y)": 3, "Na(M)–O": 2}, "parted": {"Na–O": 4, "Na(M)–O": 2}}, "gap_at_Γ_eV": {"r²SCAN+rVV10": 3.14, "PBE0-D3(BJ)": 4.96}}, "atoms_about_M_at_the_top_Å": "Na(M) 0.00 0.00 0.00; O 0.92 1.74 -1.11; N(Y) 1.24 -2.02 0.16; O -1.83 -0.52 1.52; H 0.30 -2.43 0.20; O 1.03 0.97 2.09; Na 0.22 -1.24 2.37; O -2.57 0.20 -0.91; Na -0.32 2.92 0.51; Si -2.85 0.43 0.77; H(H) 2.25 -0.64 -2.05; H 1.68 -2.43 1.00; Si 1.58 2.01 -2.52; O(X) 2.37 -1.45 -2.57; O 0.80 1.29 -3.80; Na 3.64 -2.00 -0.09; Na 0.90 -3.12 -2.67; O 3.12 1.32 -2.52; Na 1.63 -4.61 0.33; Si 3.67 -1.60 -3.56; O 4.99 -1.58 -2.57; O 3.80 -0.22 -4.50; O 3.54 -2.85 -4.48", "rates": {"25 °C": {"log10_prefactor_per_s": 13.8, "log10_rate_once_there_per_s": -6.5, "log10_rate_at_1_bar_per_s": -6.5, "its_range_over_the_methods": [-6.9, -6.5], "free_energy_of_reaction_eV": 0.66}, "400 °C": {"log10_prefactor_per_s": 13.3, "log10_rate_once_there_per_s": 4.3, "log10_rate_at_1_bar_per_s": 2.1, "its_range_over_the_methods": [0.3, 2.1], "free_energy_of_reaction_eV": 1.26}, "900 °C": {"log10_prefactor_per_s": 13.3, "log10_rate_once_there_per_s": 8.1, "log10_rate_at_1_bar_per_s": 3.6, "its_range_over_the_methods": [2.5, 3.6], "free_energy_of_reaction_eV": 2.01}}}, "doubts": ["Some of these results are doubtful; see the notes after them."], "notes_on_the_results": {"doubts": ["With the gas taken from the path's start, the film relaxes to a form 0.20 eV over its first, so energies over the bare film may be too high by as much, and the barrier off by as much.", "The path's own end is only 0.00 eV under its top, so the way on to the products' lowest form may pass higher."]}}], "run_times": ["r²SCAN+rVV10 relaxation of the film alone, in VASP, 3 runs (108 atoms): 309 to 1,136 s each on 16 vCPUs (AMD EPYC, Intel Xeon).", "a search for the reaction's paths with the learned potential PET-MAD and D3(BJ), 3 runs (112 atoms): 8,813 to 10,199 s each on 8 vCPUs (AMD EPYC, Intel Xeon).", "r²SCAN+rVV10 search for the saddle and its two sides, in VASP, with the learned potential PET-MAD choosing the steps, 5 runs (112 atoms): 3,135 to 7,848 s each on 16 vCPUs (AMD EPYC, Intel Xeon).", "r²SCAN+rVV10 relaxation of the products, in VASP, with the learned potential PET-MAD choosing the steps, 5 runs (112 atoms): 571 to 1,307 s each on 16 vCPUs (AMD EPYC, Intel Xeon).", "r²SCAN+rVV10 relaxation of the film once the gas is taken out, in VASP, with the learned potential PET-MAD choosing the steps, 5 runs (108 atoms): 693 to 1,558 s each on 16 vCPUs (AMD EPYC, Intel Xeon).", "a search for the molecule's other poses with the learned potential PET-MAD and D3(BJ), 5 runs (112 atoms): 82 to 178 s each on 4 vCPUs (AMD EPYC, Intel Xeon).", "single points in r²SCAN+rVV10, then rev-vdW-DF2, then r²SCAN, then PBE0-D3(BJ), in VASP, 19 runs (4 to 112 atoms): 165 to 3,658 s each on 16 vCPUs (AMD EPYC, Intel Xeon).", "r²SCAN+rVV10 vibrations of the reacting atoms, by finite differences, in VASP, 20 runs (108 to 112 atoms): 1,149 to 4,128 s each on 16 vCPUs (AMD EPYC, Intel Xeon).", "r²SCAN+rVV10 single points with no spin, opposed spins and as a triplet, in VASP, 10 runs (112 atoms): 1,006 to 4,754 s each on 16 vCPUs (AMD EPYC, Intel Xeon).", "r²SCAN+rVV10 relaxation of the intact molecule, in VASP, with the learned potential PET-MAD choosing the steps (112 atoms): 229 s on 16 vCPUs (AMD EPYC).", "r²SCAN+rVV10 relaxation and vibrations of the free gas, in VASP (4 atoms): 650 s on 16 vCPUs (Intel Xeon)."]}